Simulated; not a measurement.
{"film": "amorphous In–Zn oxide (In:Zn = 1:3)", "defect": "none", "method": "Plane-wave PAW DFT in VASP 6.6.1, with the potentials In_d, Ga_d_GW, Zn, O and H, at 450 eV, in a periodic amorphous cell of about 72 metal atoms, made self-consistent at the one k-point (¼, ¼, ¼). Each run begins with a rough one in PBEsol, which in a charged cell gives a BRMIX warning, as it starts from neutral atoms. Every run is a single point at a structure that r²SCAN relaxed in our DFT code, in a cell that a learned potential had quenched. r²SCAN and LAK are meta-GGAs, and HSE06 is a screened hybrid. A quadrupole coupling, as NMR sees it, is C_Q = eQV_zz/h, where V_zz is the largest principal value in size of the electric field gradient at the nucleus, with the atoms at rest and no spin. η is that tensor's asymmetry, from 0 to 1, and near 1 the sign of C_Q means little. Q is 2.85783 for ²H, −25.58 for ¹⁷O, 772 for ¹¹⁵In, 107 for ⁷¹Ga and 122 for ⁶⁷Zn, in mb (Pyykkö, Mol. Phys. 116, 1328, 2018), the last good to 8%. The cores are frozen, so their polarisation is left out. Semicore r²SCAN frees the s and p shells under the metals' d shells, with their _sv_GW potentials at 520 eV. In, Ga and Zn count as bonded to O within 2.65, 2.35 and 2.5 Å, and to H within 2.45, 2.2 and 2.25, and H to O within 1.3.", "film's_making": "The film is modelled by 7 cubic, periodic and stoichiometric cells of 153 atoms, with no surface and no hydrogen of their own. A learned potential cooled each from a melt, at 30 K/ps from 1,900 to 700 K, at no pressure. Most compositions were cooled more slowly, but those like this one then tend to crystallise. 3 more of this film's cells were dropped for beginning to crystallise. r²SCAN relaxed the cells to zero pressure, though a cube keeps a shear stress of about 1 GPa, and aged them: it put a vacancy (neutral, and +2) or a proton at each O, or a hydride beside each metal atom, relaxed, undid that and relaxed again, and kept any form that was over 0.04 eV lower with no O–O or metal–metal bond. A wider search can still find lower ones. A sputtered or ALD film isn't made so, and its structure may differ.", "known_errors": "Against PySCF's r²SCAN with all electrons in 11 small molecules, the gradients at In, Ga and Zn were on average 10 to 12% too small with the usual potentials, and 2 to 4% with semicore ones, which free the next s and p shells. With either they were about 4% too small at O, and 3% too large at H. In four cells of amorphous InGaZnO₄, semicore potentials raised In's by 10%, Ga's by 9% and Zn's by 4%. No value here is corrected for that. In five defects' cells with the usual potentials, a cutoff of 600 eV or four k-points moved an element's in r²SCAN by under 1% on average. No larger cell was tried, and no second code has repeated a film.", "lab_check": "Against seven measured couplings of Zn, Ga and O in crystalline oxides and hydroxides, r²SCAN's median miss was 20%, which misses our bar of 15%, LAK's 20% and HSE06's 18%. r²SCAN's were 20 to 26% too small at three Ga, 43% at the one Zn, and up to 17% too large at three O. With semicore potentials, which we tried afterwards, its median miss was 18%. We found none at In or H, or in a film.", "series": "Quadrupole couplings: perfect cells of amorphous In–Zn oxide (In:Zn = 1:3)", "cell": {"name": "cell 5", "atoms": "In18 Zn54 O81", "side_Å": 12.4, "film's_density_g/cm³": 6.03}, "¹¹⁵In": {"columns": "the atom (and its neighbours), its shortest and longest bonds in Å, C_Q in MHz in r²SCAN, LAK, HSE06 and semicore r²SCAN, and η in r²SCAN", "rows": ["0 (5 O) 2.06 2.28 -226 -225 -238 -253 0.36", "1 (5 O) 2.08 2.24 -135 -133 -143 -138 0.95", "2 (6 O) 2.10 2.52 115 114 122 121 0.79", "3 (4 O) 2.01 2.10 285 281 302 306 0.67", "4 (6 O) 2.12 2.43 239 237 253 265 0.23", "5 (4 O) 2.04 2.08 -202 -199 -214 -225 0.84", "6 (5 O) 2.10 2.12 177 175 185 194 0.86", "7 (5 O) 2.06 2.30 -257 -256 -272 -272 0.72", "8 (6 O) 2.08 2.34 -218 -219 -229 -229 0.51", "9 (5 O) 2.09 2.28 168 165 177 195 0.54", "10 (5 O) 2.08 2.22 -154 -151 -163 -167 0.32", "11 (6 O) 2.12 2.37 133 131 139 144 0.61", "12 (6 O) 2.05 2.47 -348 -347 -368 -365 0.81", "13 (6 O) 2.10 2.30 152 151 159 148 0.81", "14 (6 O) 2.13 2.26 -153 -152 -162 -160 0.78", "15 (6 O) 2.09 2.27 161 160 171 176 0.91", "16 (5 O) 2.04 2.21 294 292 311 329 0.93", "17 (6 O) 2.07 2.33 -164 -162 -171 -170 0.51"], "mean_size_of_C_Q_MHz": {"all": {"r²SCAN": 199, "LAK": 197, "HSE06": 210, "semicore r²SCAN": 214}, "the 7 with 5 O": {"r²SCAN": 201, "LAK": 200, "HSE06": 213, "semicore r²SCAN": 221}, "the 9 with 6 O": {"r²SCAN": 187, "LAK": 186, "HSE06": 197, "semicore r²SCAN": 198}}}, "⁶⁷Zn": {"columns": "the atom (and its neighbours), its shortest and longest bonds in Å, C_Q in MHz in r²SCAN, LAK, HSE06 and semicore r²SCAN, and η in r²SCAN", "rows": ["18 (4 O) 1.94 2.02 14.1 14.5 14.4 14.5 0.87", "19 (6 O) 2.08 2.41 12.8 13.2 13.0 13.2 0.32", "20 (4 O) 1.92 2.00 -14.9 -15.1 -15.5 -15.3 0.79", "21 (4 O) 1.95 2.01 17.6 18.0 18.0 17.9 0.60", "22 (5 O) 2.02 2.14 -14.3 -14.7 -14.6 -14.4 0.91", "23 (4 O) 1.93 2.26 36.2 37.0 36.4 38.8 0.17", "24 (4 O) 1.88 2.02 23.9 24.5 24.4 24.5 0.45", "25 (4 O) 1.99 2.10 -15.8 -16.2 -16.4 -17.3 0.97", "26 (4 O) 1.96 2.08 21.0 21.5 21.5 21.4 0.51", "27 (4 O) 1.94 2.04 13.0 13.3 -13.4 13.1 0.95", "28 (4 O) 1.92 2.06 14.7 15.2 14.9 15.6 0.62", "29 (4 O) 1.90 2.13 25.8 26.2 26.2 25.6 0.35", "30 (5 O) 1.93 2.22 15.8 16.2 16.0 17.1 0.50", "31 (4 O) 1.93 2.08 32.9 33.6 33.3 34.3 0.27", "32 (4 O) 1.89 2.07 19.4 19.7 19.9 19.1 0.90", "33 (4 O) 1.95 1.98 -10.5 -10.8 -11.0 -11.0 0.79", "34 (4 O) 1.95 2.04 17.2 17.5 17.7 17.4 0.37", "35 (4 O) 1.94 2.05 15.1 15.4 15.5 16.1 0.64", "36 (4 O) 1.93 2.02 29.3 29.9 29.7 30.2 0.19", "37 (4 O) 1.96 2.08 17.9 18.3 18.4 18.5 0.58", "38 (4 O) 1.94 2.07 -15.5 -15.7 -16.1 -16.4 0.63", "39 (4 O) 1.96 2.09 18.5 18.9 18.9 19.0 0.36", "40 (4 O) 1.90 2.03 -22.8 -22.9 -24.2 -23.5 0.55", "41 (4 O) 1.90 2.21 -28.8 -29.2 -30.2 -29.4 0.85", "42 (4 O) 1.91 2.07 13.0 13.2 13.5 13.2 0.94", "43 (4 O) 1.94 2.10 -20.4 21.0 -21.5 -22.3 0.99", "44 (4 O) 1.94 2.19 36.0 36.8 36.7 37.3 0.57", "45 (4 O) 1.94 2.10 -19.7 -20.0 -20.4 -20.7 0.63", "46 (4 O) 1.93 2.06 29.3 29.8 29.6 30.2 0.09", "47 (4 O) 1.96 2.15 21.6 22.1 22.1 22.6 0.57", "48 (4 O) 1.90 2.03 33.8 34.5 34.0 35.3 0.47", "49 (4 O) 1.90 2.14 36.4 37.1 36.7 38.4 0.50", "50 (4 O) 1.94 2.05 13.8 14.2 14.3 14.3 0.34", "51 (4 O) 2.01 2.06 17.1 17.6 17.5 18.1 0.22", "52 (4 O) 1.92 2.11 23.9 24.4 24.4 24.6 0.66", "53 (4 O) 2.01 2.11 -11.4 -11.6 -11.8 -12.4 0.29", "54 (4 O) 1.90 2.03 -18.8 -19.1 -20.0 -19.8 0.54", "55 (4 O) 1.95 2.18 -24.6 -25.1 -25.5 -26.1 0.75", "56 (4 O) 1.95 2.03 13.5 13.8 -13.8 13.8 0.98", "57 (5 O) 2.03 2.12 19.0 19.5 19.2 19.6 0.10", "58 (4 O) 1.93 2.05 21.0 21.4 21.5 21.2 0.91", "59 (4 O) 2.00 2.08 13.0 13.3 13.3 13.3 0.87", "60 (4 O) 1.93 2.07 21.0 21.4 21.4 22.2 0.80", "61 (4 O) 1.98 2.04 -15.2 -15.5 -15.8 -15.9 0.92", "62 (4 O) 1.94 2.07 28.9 29.5 29.1 29.4 0.72", "63 (4 O) 1.89 2.00 -21.8 -22.1 -23.2 -22.5 0.40", "64 (4 O) 1.91 2.06 29.0 29.4 29.5 30.0 0.66", "65 (4 O) 1.95 2.01 12.7 13.1 13.0 13.7 0.89", "66 (4 O) 1.94 2.17 26.6 27.2 26.8 28.1 0.25", "67 (4 O) 1.95 2.16 25.9 26.5 26.3 27.1 0.49", "68 (5 O) 2.02 2.13 5.0 5.1 5.1 5.8 0.93", "69 (4 O) 1.90 2.03 -22.3 -22.5 -23.2 22.9 0.95", "70 (4 O) 1.96 2.01 19.9 20.3 20.3 20.4 0.53", "71 (4 O) 1.88 2.13 25.6 26.0 26.3 26.6 0.67"], "mean_size_of_C_Q_MHz": {"all": {"r²SCAN": 20.5, "LAK": 20.9, "HSE06": 21.0, "semicore r²SCAN": 21.3}, "the 49 with 4 O": {"r²SCAN": 21.2, "LAK": 21.7, "HSE06": 21.8, "semicore r²SCAN": 22.1}, "the 4 with 5 O": {"r²SCAN": 13.5, "LAK": 13.9, "HSE06": 13.7, "semicore r²SCAN": 14.2}}}, "¹⁷O": {"columns": "the atom (and its neighbours), its shortest and longest bonds in Å, C_Q in MHz in r²SCAN, LAK, HSE06 and semicore r²SCAN, and η in r²SCAN", "rows": ["72 (Zn4) 1.96 2.05 -1.50 -1.41 -1.58 -1.51 0.79", "73 (In2Zn2) 1.94 2.24 -2.71 -2.52 -2.85 -2.70 0.69", "74 (In3) 2.08 2.13 4.33 3.95 4.58 4.31 0.21", "75 (InZn3) 1.95 2.08 1.62 1.50 1.77 1.62 0.59", "76 (In2Zn2) 2.02 2.41 2.84 2.61 3.03 2.83 0.95", "77 (In2Zn2) 2.01 2.28 -1.56 -1.53 -1.54 -1.54 0.80", "78 (InZn3) 1.93 2.13 1.65 1.51 1.78 1.65 0.37", "79 (In2Zn2) 1.95 2.32 2.69 2.57 2.81 2.69 0.77", "80 (InZn3) 1.96 2.22 -1.80 1.73 -1.93 -1.80 0.97", "81 (Zn4) 1.93 2.07 -1.75 -1.64 -1.84 -1.74 0.59", "82 (In2Zn2) 2.10 2.20 3.28 3.09 3.49 3.28 0.71", "83 (In2Zn2) 1.95 2.12 -2.47 -2.35 -2.65 -2.45 0.60", "84 (In3Zn) 2.03 2.27 1.63 1.47 1.75 1.63 0.20", "85 (InZn3) 1.95 2.28 2.81 2.68 2.91 2.80 0.83", "86 (InZn3) 1.95 2.28 3.04 2.82 3.15 3.02 0.53", "87 (Zn4) 1.93 2.07 1.97 1.89 2.06 1.97 0.86", "88 (InZn3) 1.90 2.17 1.06 1.02 1.09 1.05 0.24", "89 (In3Zn2) 1.96 2.37 -2.77 -2.70 -2.78 -2.74 0.94", "90 (Zn4) 1.89 2.08 2.46 2.30 2.55 2.45 0.08", "91 (In2Zn2) 1.97 2.24 2.43 2.27 2.49 2.41 0.18", "92 (Zn4) 1.98 2.11 -2.20 -2.18 -2.23 -2.18 0.72", "93 (In2Zn) 1.93 2.10 5.43 5.06 5.70 5.42 0.48", "94 (InZn3) 1.98 2.16 -1.98 -1.89 -2.09 -1.96 0.84", "95 (InZn3) 2.01 2.18 -2.93 -2.77 -3.10 -2.92 0.50", "96 (In2Zn) 1.94 2.14 3.80 3.51 4.02 3.80 0.91", "97 (In3Zn) 1.94 2.15 -2.02 -1.95 -2.07 -2.02 0.99", "98 (In3Zn) 2.13 2.28 -2.81 -2.68 -2.96 -2.80 0.09", "99 (Zn4) 1.89 2.03 2.30 2.20 2.36 2.30 0.42", "100 (In2Zn2) 1.98 2.12 -2.17 -2.09 -2.31 -2.15 0.32", "101 (In2Zn) 1.90 2.12 -3.05 -2.93 -3.14 -3.03 0.77", "102 (Zn4) 1.94 2.13 1.09 1.03 1.13 1.07 0.70", "103 (Zn3) 1.88 1.96 3.38 3.25 3.51 3.35 0.61", "104 (In2Zn) 1.93 2.12 4.67 4.31 4.92 4.66 0.21", "105 (Zn4) 1.99 2.17 -2.76 -2.67 -2.85 -2.75 0.58", "106 (In2Zn2) 1.96 2.20 2.38 2.27 2.52 2.37 0.94", "107 (InZn3) 1.93 2.26 -2.09 -1.96 -2.13 -2.07 0.58", "108 (Zn4) 1.93 2.01 -1.15 -1.08 -1.23 -1.15 0.85", "109 (In3Zn) 2.10 2.26 -2.05 -1.96 -2.14 -2.05 0.43", "110 (InZn3) 1.94 2.10 1.19 1.09 1.26 1.19 0.83", "111 (InZn3) 1.94 2.24 -2.54 -2.43 -2.71 -2.51 0.46", "112 (InZn3) 1.88 2.14 -2.71 -2.57 -2.87 -2.70 0.89", "113 (InZn3) 1.96 2.10 3.18 3.00 3.29 3.15 0.74", "114 (Zn4) 1.90 2.06 2.03 1.92 2.07 2.03 0.17", "115 (InZn3) 1.95 2.08 2.13 2.05 2.21 2.12 0.60", "116 (InZn3) 1.96 2.30 2.48 2.32 2.58 2.46 0.75", "117 (In2Zn2) 2.01 2.21 1.79 1.66 1.96 1.80 0.04", "118 (InZn3) 1.94 2.20 2.45 2.41 2.49 2.44 0.69", "119 (Zn3) 1.90 1.94 3.50 3.31 3.58 3.49 0.40", "120 (Zn4) 1.91 2.03 1.12 1.00 1.17 1.12 0.32", "121 (Zn5) 1.96 2.21 2.04 1.94 2.12 2.03 0.42", "122 (InZn3) 1.94 2.11 0.65 -0.56 0.76 0.66 0.65", "123 (In2Zn2) 1.96 2.21 -2.11 -1.99 -2.20 -2.10 0.57", "124 (Zn4) 1.90 2.07 1.99 -1.92 2.07 2.00 1.00", "125 (In2Zn2) 1.97 2.34 -1.99 -1.87 -2.13 -1.98 0.56", "126 (InZn2) 1.97 2.10 -2.13 1.95 -2.32 -2.13 0.99", "127 (InZn2) 1.93 2.03 -4.88 -4.70 -5.11 -4.83 0.93", "128 (Zn4) 1.90 2.05 -1.47 -1.36 -1.53 -1.47 0.21", "129 (InZn3) 1.98 2.13 -3.71 -3.52 -3.89 -3.69 0.85", "130 (In2Zn2) 1.99 2.43 -1.96 -1.90 -2.09 -1.95 0.58", "131 (InZn3) 1.98 2.07 3.71 3.52 3.85 3.69 0.74", "132 (InZn4) 1.96 2.52 -0.87 -0.89 -0.89 -0.87 0.84", "133 (InZn4) 2.02 2.19 -3.02 -2.92 -3.10 -2.99 0.24", "134 (InZn3) 1.98 2.33 2.70 2.57 2.81 2.69 0.10", "135 (InZn3) 1.96 2.47 -2.30 -2.25 -2.32 -2.28 0.77", "136 (InZn3) 1.97 2.22 -2.09 -2.02 -2.12 -2.08 0.53", "137 (InZn3) 1.98 2.27 -2.23 -2.09 -2.35 -2.22 0.17", "138 (In3Zn) 2.08 2.35 2.10 1.94 2.23 2.08 0.75", "139 (In2Zn2) 1.98 2.22 -1.72 -1.64 -1.76 -1.70 0.54", "140 (In2Zn2) 2.04 2.17 2.49 2.40 2.63 2.48 0.95", "141 (InZn3) 2.01 2.13 1.30 1.25 1.39 1.29 0.95", "142 (Zn4) 1.92 2.16 -2.80 -2.72 -2.87 -2.78 0.75", "143 (In2Zn2) 1.96 2.26 -2.71 2.56 -2.79 -2.68 0.98", "144 (Zn4) 1.93 2.04 -1.81 -1.71 -1.91 -1.80 0.09", "145 (Zn4) 1.91 2.02 -1.77 -1.65 -1.84 -1.76 0.84", "146 (Zn4) 1.94 2.05 -2.31 -2.22 -2.39 -2.31 0.94", "147 (Zn4) 1.95 2.02 -2.34 -2.24 -2.37 -2.32 0.55", "148 (In2Zn2) 1.92 2.10 1.97 1.98 2.03 1.97 0.52", "149 (Zn4) 1.93 2.18 -2.72 -2.62 2.84 -2.71 0.99", "150 (In2Zn2) 1.96 2.30 -1.93 -1.82 -1.97 -1.92 0.55", "151 (In2Zn2) 1.95 2.21 2.32 2.17 2.49 2.32 0.47", "152 (In2Zn2) 1.97 2.27 -2.48 -2.45 -2.55 -2.46 0.66"], "mean_size_of_C_Q_MHz": {"all": {"r²SCAN": 2.38, "LAK": 2.25, "HSE06": 2.48, "semicore r²SCAN": 2.36}, "the 9 with 3 metals": {"r²SCAN": 3.91, "LAK": 3.66, "HSE06": 4.1, "semicore r²SCAN": 3.89}, "the 68 with 4 metals": {"r²SCAN": 2.18, "LAK": 2.07, "HSE06": 2.28, "semicore r²SCAN": 2.17}, "the 4 with 5 metals": {"r²SCAN": 2.17, "LAK": 2.11, "HSE06": 2.22, "semicore r²SCAN": 2.16}}}, "run_times": ["r²SCAN ground state, with core levels and field gradients, in VASP (153 atoms): 571 s on 16 vCPUs (AMD EPYC).", "LAK ground state, with core levels and field gradients, in VASP (153 atoms): 523 s on 16 vCPUs (Intel Xeon).", "HSE06 ground state, with core levels and field gradients, in VASP (153 atoms): 2,241 s on 16 vCPUs (AMD EPYC).", "semicore r²SCAN ground state, with core levels and field gradients, in VASP (153 atoms): 2,127 s on 16 vCPUs (Intel Xeon)."]}